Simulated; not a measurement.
{"formula": "Ba2MnGe2O7", "space_group": "P-42_1m", "property": "effective masses", "method": {"name": "r²SCAN+U without spin–orbit coupling or phonons, as the bare bands' conductivity masses, averaged over each edge's carriers at 300 K", "program": "The DFT code and BoltzTraP2 26.3.1"}, "notes": ["A carrier's mass is the harmonic mean over directions.", "The distance to the next band is the least at one k-point, among the states within 0.1 eV of the edge.", "The moments are held in their order, which a real crystal may have lost at 300 K. Another order, even of nearly the same energy, can halve or double a heavy mass.", "Values are capped at 50 mₑ. A heavier mass is only rough, and the interpolation's noise can make it far too light.", "These masses can depend strongly on the U, and with the same U two codes differed by a quarter in one of our tests. Real carriers in such a crystal may hop as small polarons, which are left out.", "The remaining notes are on the crystal's structure and ground state.", "In our tests on oxides of divalent Mn or Ni, the gap in r²SCAN with a U was mostly too narrow, by up to 1.8 eV.", "r²SCAN+U can choose the wrong magnetic order, or give one to a crystal that really has none."], "caution": "Some of these results are doubtful; see the notes after them.", "structure": {"cell": {"a": 8.522, "c": 5.531}, "sites": [["Ba", "4e", 0.1656, 0.6656, 0.4922], ["Mn", "2a", 0, 0, 0], ["Ge", "4e", 0.361, 0.861, 0.0448], ["O", "2c", 0, 0.5, 0.8372], ["O", "4e", 0.3618, 0.8618, 0.7329], ["O", "8f", 0.0784, 0.1891, 0.8062]], "relaxed_in": "r²SCAN+U (U = 1.7 eV on Mn)", "starting_structure": "a calculated one from the Materials Project"}, "values": {"electron_mass_mₑ": 0.44, "electron_masses_by_direction_mₑ": {"in the ab plane": 0.42, "along c": 0.46}, "electron_density_of_states_mass_mₑ": 0.43, "effective_density_of_conduction_states_at_300_K_per_cm3": 7e+18, "conduction_bottom_at": "Γ", "distance_to_the_next_conduction_band_of_its_spin_eV": 1.84, "hole_mass_mₑ": "over 50", "hole_masses_by_direction_mₑ": {"in the ab plane": "over 50", "along c": "over 50"}, "hole_density_of_states_mass_mₑ": 19, "effective_density_of_valence_states_at_300_K_per_cm3": 2.1e+21, "valence_top_at": "M", "distance_to_the_next_valence_band_of_its_spin_eV": 0.45}, "ground_state": {"method": "r²SCAN+U", "program": "dft", "energy_above_hull_meV_per_atom": 0, "magnetic_order": "antiferromagnetic"}, "notes_on_the_results": {"notes": ["Holes, whose edge lies at M: 110 mₑ in the ab plane and 100 along c, with a harmonic mean of 110. Their density-of-states mass, with all bands and valleys, is 18.9 mₑ. At the edge's own wavevector, the next band of its spin lies 0.63 eV lower. Among the states within 0.1 eV of the edge, that vertical distance falls to about 0.45 eV."], "on_the_method": {"known_error": "We have no test on magnets or on bands as narrow as its holes', whose masses depend strongly on the functional and the U, and whose real carriers often hop as small polarons."}}, "run_times": {"this_property": ["r²SCAN+U single point with band energies, 6 runs (24 atoms, 90 k-points, spin-polarised): from 26 s (bands at 26 k-points) to 2.6 min (bands at 320 k-points) on 16 vCPUs (AMD EPYC), summing to 7.6 min.", "BoltzTraP2, band interpolation and Boltzmann transport (24 atoms, 8 bands, 152 irreducible k-points): 10 s on 4 vCPUs (AMD EPYC).", "Together these used 2.0 vCPU-hours."]}}